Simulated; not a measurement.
{"formula": "BaMn2Sb2", "space_group": "I4/mmm", "property": "relaxed structure and ground state", "method": {"name": "optB88-vdW", "program": "VASP 6.6.1", "in_general": "The crystal is relaxed with density functional theory in VASP, a plane-wave PAW code, using optB88-vdW, a nonlocal van der Waals functional, with spin. DFT starts from a learned potential's guess (PET-MAD or PET-OMat) where that lies near the starting structure, and from the starting structure too where the guess goes far. A few collinear magnetic orders are tried wherever a moment survives, and the relaxation keeps the starting symmetry unless such an order lowers it. All this is at 0 K, for perfectly ordered crystals, without zero-point energy, spin–orbit coupling or a Hubbard U. VASP gives the energies, forces and stresses, and our own optimiser moves the atoms and the cell, with the stress corrected for the finite cutoff.", "caveats": ["This functional's exchange is a GGA's, which makes a magnetic insulator's gap far too narrow, or closes it. In our test rev-vdW-DF2 gave NiCl₂ 1.0 eV, where HSE06 gave 4.2."]}, "notes": ["This functional's exchange is a GGA's, which makes a magnetic insulator's gap far too narrow, or closes it. In our test rev-vdW-DF2 gave NiCl₂ 1.0 eV, where HSE06 gave 4.2."], "structure": {"cell": {"a": 4.355, "c": 14.136}, "sites": [["Ba", "2a", 0, 0, 0], ["Mn", "4d", 0, 0.5, 0.25], ["Sb", "4e", 0, 0, 0.3631]], "relaxed_in": "optB88-vdW", "starting_structure": "a calculated one from the Materials Project", "before_relaxation": {"space_group": "I4/mmm", "cell": {"a": 4.53, "c": 12.944}, "sites": [["Ba", "2a", 0, 0, 0], ["Mn", "4d", 0, 0.5, 0.25], ["Sb", "4e", 0, 0, 0.3638]]}}, "values": {"volume_Å3_per_atom": 26.81, "density_g_per_cm3": 6.08, "formation_energy_eV_per_atom": -0.445, "band_gap_eV": 0.18, "least_direct_gap_eV": 0.37, "magnetic_order": "antiferromagnetic", "net_spin_moment_μB_per_formula_unit": 0.0, "largest_atomic_spin_moment_μB": 3.67}, "notes_on_the_results": {"notes": ["Relaxed BaMn₂Sb₂: space group I4/mmm, 5 atoms in the primitive cell, 26.81 Å³ per atom, 6.08 g/cm³", "Neighbours: Ba has 8 Sb at 3.64 Å. Mn has 4 Sb at 2.70 Å and 4 Mn at 3.08 Å. Sb has 4 Mn at 2.70 Å and 4 Ba at 3.64 Å. The shortest Sb–Sb distance is 3.87 Å.", "Formation energy: −0.445 eV per atom, from bcc Ba (space group Im-3m), antiferromagnetic γ-Mn (space group I4/mmm, not its usual form) and rhombohedral Sb (space group R-3m).", "Magnetism: antiferromagnetic, with no net moment. Spins are opposed in all of the Mn–Mn pairs at 3.08 Å and in none at 4.35 Å. The spins form alternating (101) layers, 2.1 Å apart. The moments within atomic spheres, whose radii are about 0.4 of each atom's shortest bond and so grow with it, are Mn ±3.67 μB.", "This is the lowest state found from 18 collinear starts. On one structure close to the final one, rougher runs with fewer k-points give the states these energies in meV per Mn, by the share of Mn–Mn pairs that are opposed: this order (all at 3.08 Å and all at 7.07 Å), −318; all at 3.08 Å and none at 7.07 Å, −294; half at 3.08 Å and none at 7.07 Å, −205; half at 3.08 Å and half at 7.07 Å, −160; parallel, 0. With each relaxed and with the full k-points, this state lies 294 meV per Mn below parallel spins. The list leaves out further states, from +0.6 up.", "Band gap (optB88-vdW): 0.18 eV, indirect, from Γ to a point near k = (0, 0, 0.56). At their nearest, the two edges' k-points lie 0.25 Å⁻¹ apart. The least direct gap is 0.37 eV, at a point near k = (0, 0, 0.63). Here k is in the reciprocal axes of the conventional cell."]}, "run_times": {"this_calculation": ["VASP, optB88-vdW single point, 26 runs (spin-polarised): from 27 s (5 atoms, 32 k-points, light settings) to 8.4 min (10 atoms, 144 k-points, light settings) on 16 vCPUs, summing to 71 min.", "The learned potential PET-OMat, finite-difference Hessian to precondition DFT's relaxation, 8 runs: from 8 s to 11 s (both of those: 5 atoms) on 4 vCPUs (AMD EPYC), summing to 80 s.", "VASP, optB88-vdW relaxation, 8 runs (spin-polarised): from 2.3 min (5 atoms, 64 k-points, 3 steps) to 13 min (10 atoms, 96 k-points, 5 steps) on 16 vCPUs, summing to 49 min.", "VASP, optB88-vdW single point with band energies (5 atoms, 147 k-points, bands at 110 k-points, spin-polarised): 4.1 min on 16 vCPUs (AMD EPYC).", "Together these used 33 vCPU-hours."]}}